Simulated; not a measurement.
{"formula": "Na2Sn(OH)6", "space_group": "R-3", "property": "one free layer's structure and bands, and the energy to peel it off the crystal", "method": {"name": "r²SCAN+rVV10, with HSE06 for the gap that is marked so", "program": "dft", "known_error": "In our tests its exfoliation energies lay within the wide scatter of measurements for three crystals and 35% under the one measurement for a fourth, the gaps of 11 monolayers were on average a fifth narrower than tunnelling spectra give on a substrate (which itself narrows them), and the ionisation energies of three dichalcogenides were within 0.15 eV of the usual values on a substrate, so that with the narrow gaps their affinities came out 0.4 to 0.6 eV too large, while wide-gap BN's ionisation energy was 1.5 eV too small. Those tests were all without HSE06."}, "notes": ["Here k is in the reciprocal vectors of the layer's cell.", "The layer's other figures leave out spin–orbit coupling.", "The shortest contact between the crystal's layers is H–H.", "The layer was relaxed with about 14 Å of vacuum between its images, keeping its symmetry, and wasn't tested for distortions or unstable vibrations. Its cell is converged to about 0.3% by its stress, with any steps made between relaxations in fixed cells.", "The space group and the ground state are the bulk crystal's, as are the sizes of the errors in the later notes, though their warnings about the method hold for the layer too.", "The remaining notes are on the crystal's structure and ground state.", "A real form can lie above another if it is made at high pressure or temperature. DFT can also misrank two forms, as r²SCAN puts rutile above anatase, and hcp Co above bcc.", "The gap in r²SCAN+rVV10 is typically 20 to 30% too narrow, by our tests."], "caution": "Some of these results are doubtful; see the notes after them.", "values": {"exfoliation_energy_meV_per_Å2": 30.6, "exfoliation_energy_meV_per_atom": 61, "exfoliation_energy_without_relaxing_the_layer_meV_per_Å2": 39.6, "layer_band_gap_eV": 4.74, "layer_gap_is_direct": null, "layer_least_direct_gap_eV": 4.77, "layer_least_direct_gap_at": "Γ", "layer_band_gap_hse06_eV": 5.66, "layer_band_gap_with_spin_orbit_eV": 4.74, "layer_ionisation_energy_eV": 6.3, "layer_electron_affinity_eV": 1.56, "layer_magnetic_order": "none", "layer_thickness_between_outermost_nuclei_Å": 3.7, "layer_strain_when_freed_percent": -0.9, "layer_spacing_in_the_crystal_Å": 4.64, "shortest_contact_between_layers_Å": 2.13}, "structure": {"free_layer": {"layer_group_in_its_standard_setting": "p-3", "cell": {"a": 5.819, "b": 5.819, "gamma": 120.0}, "columns": ["element", "x", "y", "height_Å"], "atoms": [["Na", 0.6667, 0.3333, -0.387], ["Na", 0.3333, 0.6667, 0.387], ["Sn", 0.0, 0.0, 0.0], ["O", 0.0331, 0.7217, -1.136], ["O", 0.2783, 0.3114, -1.136], ["O", 0.6886, 0.9669, -1.136], ["O", 0.3114, 0.0331, 1.136], ["O", 0.7217, 0.6886, 1.136], ["O", 0.9669, 0.2783, 1.136], ["H", 0.156, 0.8143, -1.849], ["H", 0.1858, 0.3417, -1.849], ["H", 0.6583, 0.844, -1.849], ["H", 0.3417, 0.156, 1.849], ["H", 0.8143, 0.6583, 1.849], ["H", 0.844, 0.1858, 1.849]], "relaxed_in": "r²SCAN+rVV10"}, "bulk_crystal": {"cell": {"a": 5.875, "c": 13.922}, "sites": [["Na", "6c", 0, 0, 0.333], ["Sn", "3a", 0, 0, 0], ["O", "18f", 0.0373, 0.3724, 0.7479], ["H", "18f", 0.0937, 0.7057, 0.519]], "relaxed_in": "r²SCAN+rVV10", "starting_structure": "a calculated one from the Materials Project"}}, "ground_state": {"method": "r²SCAN+rVV10", "program": "dft", "energy_above_hull_meV_per_atom": 8, "magnetic_order": "none"}, "notes_on_the_results": {"notes": ["The layer changes its shape when it's freed, with atoms moving by up to 0.6 Å.", "In our tests on Mg(OH)₂ and LiOH, two hydroxides whose layers, like these, form no hydrogen bonds, r²SCAN+rVV10 gave about twice the RPA's exfoliation energy.", "The layer's gap comes out indirect, with its valence top at a point near k = (0.08, 0.13) and its conduction bottom at Γ, but by under 0.1 eV, too little for the method to settle.", "In HSE06, by the DFT code, at the same positions and without spin–orbit coupling, the layer's gap is 5.66 eV, direct or nearly so. The crystal's gap in HSE06 is 5.45 eV.", "In the DFT code's r²SCAN+rVV10, the layer's gap is 4.74 eV with spin–orbit coupling and 4.74 eV without.", "The remaining notes are on the crystal's structure and ground state.", "The crystal's relaxation moved far from the starting structure.", "The crystal lies 8 meV per atom above another structure of this formula, one from OQMD in space group P-3."]}, "run_times": {"this_property": ["r²SCAN+rVV10 single point, 3 runs (15 atoms): from 5 s to 12 s (both of those: 96 k-points) on 4 vCPUs, summing to 23 s.", "r²SCAN+rVV10 relaxation in a fixed cell, 3 runs (15 atoms, 16 k-points, cell with vacuum): from 11 s (8 steps) to 29 s (6 steps) on 4 vCPUs (Intel Xeon), summing to 52 s.", "r²SCAN+rVV10 single point, 2 runs (15 atoms, cell with vacuum): 10 s (16 k-points) and 12 s (12 k-points) on 4 vCPUs (AMD EPYC).", "r²SCAN+rVV10 single point with band energies, 6 runs (15 atoms, 16 k-points, cell with vacuum): from 4 s (bands at 21 k-points) to 8 s (bands at 20 k-points) on 16 vCPUs (AMD EPYC), summing to 37 s.", "HSE06 single point with band energies, 2 runs (15 atoms): 10 s (50 k-points, bands at 1 k-point) and 20 s (16 k-points, bands at 2 k-points, cell with vacuum) on 16 vCPUs (AMD EPYC).", "r²SCAN+rVV10+SOC single point with band energies (15 atoms, 12 k-points, bands at 12 k-points, cell with vacuum): 8 s on 16 vCPUs (AMD EPYC).", "Together these used 26 vCPU-minutes."]}}